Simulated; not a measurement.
{"formula": "LaRhAl4Ge2", "space_group": "P4/mmm", "property": "electric field gradients and quadrupole couplings", "method": {"name": "r²SCAN", "program": "dft", "known_error": "In our tests on 74 crystals, 83 quadrupole couplings of various elements lay typically 10% from the measured ones, and within 25% four times in five, though small ones can be far off."}, "notes": ["The gradients are for atoms at rest. Vzz is the tensor's principal value of largest size. A coupling is the size of eQVzz/h, for the isotope's tabulated quadrupole moment Q (Stone, IAEA, INDC(NDS)-0833, 2021)."], "caution": "Some of these results are doubtful; see the notes after them.", "values": {"sites": {"La": {"Vzz_1e21_V_per_m2": 4.69, "asymmetry": 0.0, "isotope": "139La", "quadrupole_coupling_size_MHz": 23.4, "highest_NQR_line_MHz": 5.0}, "Rh": {"Vzz_1e21_V_per_m2": 2.47, "asymmetry": 0.0}, "Al": {"Vzz_1e21_V_per_m2": 3.37, "asymmetry": 0.93, "Vzz_axis": "at right angles to c", "isotope": "27Al", "quadrupole_coupling_size_MHz": 12.0, "highest_NQR_line_MHz": 3.2}, "Ge": {"Vzz_1e21_V_per_m2": 5.01, "asymmetry": 0.0, "isotope": "73Ge", "quadrupole_coupling_size_MHz": 23.7, "highest_NQR_line_MHz": 3.96}}}, "structure": {"cell": {"a": 4.279, "c": 8.174}, "sites": [["La", "1a", 0, 0, 0], ["Rh", "1b", 0, 0, 0.5], ["Al", "4i", 0, 0.5, 0.3382], ["Ge", "2h", 0.5, 0.5, 0.1488]], "relaxed_in": "r²SCAN", "starting_structure": "a guess, made by putting other elements into another crystal's structure, and relaxing or resizing it with learned potentials"}, "ground_state": {"method": "r²SCAN", "program": "dft", "energy_above_hull_meV_per_atom": 0, "magnetic_order": "none"}, "notes_on_the_results": {"notes": ["By Löwdin's projections, Al's p orbital along the axis of Vzz holds 0.55 electrons, and the two across it 0.75 each on average. These counts move charge from anions to cations, so they compare only between sites with like neighbours, and to about 0.03 electron. In our tests such counts followed large changes of a gradient, but not always those of about 10%.", "At La, Rh and Ge, a coarser mesh of k-points may change the gradient by up to a quarter, or by 0.04 × 10²¹ V/m² where it is small.", "Where the asymmetry is near 1, Vzz's sign and axis say little."]}, "run_times": {"this_property": ["r²SCAN single point with electric field gradients (8 atoms, 2,700 k-points): 13 s on 16 vCPUs (AMD EPYC).", "r²SCAN single point with electric field gradients (8 atoms, 1,210 k-points): 19 s on 4 vCPUs (AMD EPYC).", "r²SCAN single point (8 atoms, 576 k-points): 15 s on 4 vCPUs (AMD EPYC).", "Together these used 5.7 vCPU-minutes."]}}